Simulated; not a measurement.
{"formula": "C9H8O4S", "space_group": "P-1", "property": "point defect", "of": {"defect": "S vacancy"}, "method": {"name": "r²SCAN+rVV10 supercell at one k-point, searched from several starting structures in PBEsol, corrected for its size, and set against HSE06's band edges", "program": "VASP 6.6.1, with our DFT code for the band edges and the permittivity, and pydefect 0.10.1 for the correction", "known_error": "Seven anion vacancies' levels were 0.6 eV from measured ones on average; formation energies were 0.5 eV off for Schottky and Frenkel pairs, nearly all in halides, and a like calculation of neutral oxygen vacancies was 0.8 eV off."}, "notes": ["Charges from +2 to −2 were calculated, in a supercell of 88 atoms whose images lie 9.5 Å apart. There, at one mean-value k-point, away from Γ, VASP relaxed 13 defect structures with PBEsol, and then, with r²SCAN+rVV10, the best at each charge that the defect held. A relaxation stops, often at its first step in the second functional, once it is predicted to gain under 4 meV more in the first or 8 meV in the second, and that gain is counted. One that runs out of steps may have up to 50 meV left. The size correction (after Kumagai and Oba) uses a static permittivity of 2.8 to 4.5 by axis.", "Only the nearest neighbours are listed, so longer bonds may be left out.", "The remaining notes are on the crystal's structure and ground state.", "In a crystal of molecules, the gap in r²SCAN+rVV10 was typically 35 to 45% narrower than by G₀W₀ in our tests."], "caution": "Some of these results are doubtful; see the notes after them.", "values": {"stable_charges": null, "transition_levels": null, "formation_energy_with_fermi_level_at_valence_band_top_eV": null, "formation_energy_with_fermi_level_in_mid_gap_eV": null}, "structure": {"cell": {"a": 4.93, "b": 9.193, "c": 10.487, "alpha": 69.69, "beta": 80.23, "gamma": 78.25}, "sites": [["C", "2i", 0.0872, 0.4215, 0.276], ["C", "2i", 0.0892, 0.2974, 0.7901], ["C", "2i", 0.0874, 0.7147, 0.2957], ["C", "2i", 0.0865, 0.4475, 0.8001], ["C", "2i", 0.2469, 0.9794, 0.8264], ["C", "2i", 0.2593, 0.4361, 0.3607], ["C", "2i", 0.2587, 0.584, 0.369], ["C", "2i", 0.2612, 0.4692, 0.8898], ["C", "2i", 0.3555, 0.9956, 0.6797], ["H", "2i", 0.0314, 0.9586, 0.8485], ["H", "2i", 0.0823, 0.3081, 0.2672], ["H", "2i", 0.102, 0.8265, 0.3043], ["H", "2i", 0.3718, 0.8754, 0.8904], ["H", "2i", 0.3023, 0.9407, 0.5266], ["H", "2i", 0.3931, 0.3339, 0.4188], ["H", "2i", 0.3944, 0.6006, 0.4322], ["H", "2i", 0.3697, 0.6166, 0.9539], ["O", "2i", 0.2136, 0.933, 0.6228], ["O", "2i", 0.2356, 0.6136, 0.8922], ["O", "2i", 0.4204, 0.3594, 0.9597], ["O", "2i", 0.4394, 0.9419, 0.3789], ["S", "2i", 0.307, 0.1321, 0.884]], "relaxed_in": "r²SCAN+rVV10", "starting_structure": "a measured one from the Crystallography Open Database"}, "ground_state": {"method": "r²SCAN+rVV10", "program": "our DFT code", "energy_above_hull_meV_per_atom": 179, "magnetic_order": "none"}, "notes_on_the_results": {"notes": ["The band edges are HSE06's, by our DFT code, 3.3 eV apart. Aligned by the mean electrostatic potential, HSE06's valence-band top lies 0.36 eV below r²SCAN+rVV10's, and its conduction-band bottom 0.39 eV above r²SCAN+rVV10's, whose gap is 2.59 eV with the supercell's settings. Unless it is said below, a deep level stays put while those edges move, so its depth changes by that edge's shift.", "The defect's levels aren't settled, since at a charge of −2 a run didn't finish or didn't settle.", "The study goes on without counting those runs of the defect, so none of the numbers below is settled. That leaves no calculated state at a charge of −2, though one there may be stable. It may lie far lower, so any formation energy below may be far too high, and any charge beyond those that were calculated is a guess. The states that are counted give no level in the gap.", "At a charge of 0, one H atom nearby moves 2.3 Å, into the empty site, and then has 1 C at 1.09 Å, while one other H atom moves 1.2 Å towards the site, and two C have formed a bond of 1.53 Å.", "Formation energy, not settled: 0.25 eV with the Fermi level in mid-gap (0.25 eV at the valence-band top and 0.25 eV at the conduction-band bottom), with a chemical potential, counted from the element at 0 K, of 0.00 eV for S, in equilibrium with elemental C, elemental S, solid H₂O from the Materials Project and solid CO₂ from the Materials Project. By these energies the crystal can't form from H₂ and O₂ at 1000 K and 1 bar (−0.71 eV for H and −1.10 eV for O), so, of the growths that its competing phases allow, the one that needs the least of those gases is taken, whether or not it is the best. These energies put the crystal 179 meV per atom above its competing phases of other formulas, so it is taken as level with them, which narrows the chemical potentials' range or fixes them.", "At a charge of −2 at least one starting structure didn't settle, or rearranged the whole cell, and is left out.", "The remaining notes are on the crystal's structure and ground state.", "Its volume ends 7% smaller than in the measured structure from which it began. The calculation leaves out thermal and zero-point expansion."]}, "run_times": {"this_property": ["Our DFT code, r²SCAN single point, 2 runs (44 atoms): 6 s (24 k-points) and 16 s (96 k-points) on 16 vCPUs (AMD EPYC).", "Our DFT code, r²SCAN single point with band energies, 4 runs (44 atoms): from 10 s (54 k-points, bands at 4 k-points) to 16 s (24 k-points, bands at 46 k-points) on 16 vCPUs, summing to 53 s.", "Our DFT code, HSE06 single point with band energies (44 atoms, 30 k-points, bands at 2 k-points): 2.8 min on 32 vCPUs (Intel Xeon).", "Our DFT code, r²SCAN DFPT Γ-point phonons, permittivity and Born charges with their ground state (44 atoms, 36 k-points, further k-points of its own for the field's response): 2.4 min on 16 vCPUs (Intel Xeon).", "pydefect, finite-size charge corrections, 10 runs: 2 to 4 s each on 4 vCPUs (Intel Xeon), summing to 32 s.", "Its runs, timed or not, include those on the perfect crystal, and any on an element, but not those behind its hull of competing phases."]}}